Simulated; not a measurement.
{"formula": "Na2NpTiO6", "space_group": "P4mm", "property": "effective masses", "method": {"name": "r²SCAN without spin–orbit coupling or phonons, as the bare bands' conductivity masses, averaged over each edge's carriers at 300 K", "program": "The DFT code and BoltzTraP2 26.3.1"}, "notes": ["A carrier's mass is the harmonic mean over directions.", "The distance to the next band is the least at one k-point, among the states within 0.1 eV of the edge.", "The masses are averaged over magnetic domains.", "The moments are held in their order, which a real crystal may have lost at 300 K. Another order, even of nearly the same energy, can halve or double a heavy mass.", "Values are capped at 50 mₑ. A heavier mass is only rough, and the interpolation's noise can make it far too light.", "In reality an actinide's 5f bands are much changed by spin–orbit coupling and by correlation, which are left out, so the figures for any edge that is made of them are only a rough guide.", "The remaining notes are on the crystal's structure and ground state.", "A partly filled 5f shell has several states in r²SCAN, and a calculation can end in one that is up to 0.1 eV per atom above the lowest, with another gap and another ranking of the magnetic orders.", "The ground state's moments on neptunium are the spins alone, without the orbital moments that spin–orbit coupling brings. The real moments on neptunium, and their order, may be quite different, or they may vanish.", "r²SCAN puts the filled 5f levels of neptunium too high and the empty ones too low, so the real gap may be much wider than r²SCAN's, as it was by 1.5 to 2 eV in our tests of three dioxides.", "With spin–orbit coupling a gap in r²SCAN is usually too narrow, so it needn't be nearer the real one than the gap without.", "r²SCAN can choose the wrong magnetic order, or give one to a crystal that really has none."], "caution": "Some of these results are doubtful; see the notes after them.", "structure": {"cell": {"a": 5.584, "c": 4.222}, "sites": [["Na", "2c", 0.5, 0, 0], ["Np", "1a", 0, 0, 0.4243], ["Ti", "1b", 0.5, 0.5, 0.4894], ["O", "1a", 0, 0, 0.9211], ["O", "1b", 0.5, 0.5, 0.8959], ["O", "4d", 0.2545, 0.2545, 0.4051]], "relaxed_in": "r²SCAN", "starting_structure": "a calculated one from the Alexandria database"}, "values": {"electron_mass_mₑ": 2.2, "electron_masses_by_direction_mₑ": {"in the ab plane": 2.4, "along c": 1.9}, "electron_density_of_states_mass_mₑ": 3.4, "effective_density_of_conduction_states_at_300_K_per_cm3": 1.6e+20, "distance_to_the_next_conduction_band_of_its_spin_eV": 0.15, "hole_mass_mₑ": "over 50", "hole_masses_by_direction_mₑ": {"in the ab plane": "over 50", "along c": "over 50"}, "hole_density_of_states_mass_mₑ": 37, "effective_density_of_valence_states_at_300_K_per_cm3": 5.7e+21, "distance_to_the_next_valence_band_of_its_spin_eV": 0.42}, "ground_state": {"method": "r²SCAN", "program": "dft", "energy_above_hull_meV_per_atom": 69, "magnetic_order": "antiferromagnetic"}, "notes_on_the_results": {"notes": ["Holes: 660 mₑ in the ab plane and 6700 along c, with a harmonic mean of 950. Their density-of-states mass, with all bands and valleys, is 37.4 mₑ. At the edge's own wavevector, the next band of its spin lies 0.60 eV lower. Among the states within 0.1 eV of the edge, that vertical distance falls to about 0.42 eV.", "The gap of these bands, 1.84 eV, is well under HSE06's, 3.46, so their edges may be other states than the real ones, or have other shapes.", "The magnetic cell is twice as large as the crystal's primitive cell. That folds the bands, so the next band can be the same one, brought from another wavevector."], "on_the_method": {"known_error": "We have no test on magnets or on bands as narrow as its holes', whose masses depend strongly on the functional, and whose real carriers often hop as small polarons."}}, "run_times": {"this_property": ["r²SCAN single point with band energies, 5 runs (20 atoms, 192 k-points, spin-polarised): from 86 s (bands at 42 k-points) to 4.4 min (bands at 320 k-points) on 16 vCPUs (Intel Xeon), summing to 16 min.", "BoltzTraP2, band interpolation and Boltzmann transport (20 atoms, 12 bands, 314 irreducible k-points): 6 s on 4 vCPUs (AMD EPYC).", "Together these used 4.2 vCPU-hours."]}}